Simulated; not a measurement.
{"formula": "RbNp2Cl11", "space_group": "Ibam", "property": "orbital make-up of the electronic states", "method": {"name": "r²SCAN+U (U = 1 eV on Np), with Löwdin's projections of the states", "program": "dft", "known_error": "We haven't tested it with a U on an f shell, and without a U another choice of orbitals often changes a share by 10 to 60% of itself, and typically moves a centre by 0.1 eV, or by 0.3 for an early metal's d and 0.7 for a metal's p."}, "notes": ["The DFT code projects the states on free atoms' orbitals, made orthogonal by Löwdin's method, and our own script averages over energy, so counts and shares are approximate.", "A shell's centre is the mean energy of the middle 80% of its filled states, over all its element's atoms, and its marks are the means around their 10% and 90% points. Its count includes its share of the bonds, so a formally empty shell has one too.", "Energies are from the valence-band top, and states are counted down to −12 eV, or −17 for Rb 4p, Np 6d and Cl 3p. A shell may have gaps between its marks, so its centre is a mean and needn't be a level. Weight in a distant band can pull a mark far out, and the centre too.", "The U lowers the filled states of the shell that it acts on and raises the empty ones, so these figures depend on its size.", "In reality the 5f states of Np are much changed by spin–orbit coupling and by correlation, which are left out, so their figures are only a rough guide.", "The shares of the highest filled and the lowest empty state are means over any states that are degenerate with them. Those within 0.3 eV can differ, since a flatter band nearby can outweigh that state.", "The rest of the states lies in shells that aren't named, such as most elements' outer s, or in no orbital, as between the atoms. Most metals' empty p shells aren't projected on, so their neighbours' counts and shares take in part of that weight.", "The d shell of Np is wide enough to take in part of the neighbours' states, so its weight in the filled states can be too high.", "These states are calculated without spin–orbit coupling, which would split Rb 4p.", "The remaining notes are on the crystal's structure and ground state.", "The ground state's moments on neptunium are the spins alone, without the orbital moments that spin–orbit coupling brings. The real moments on neptunium, and their order, may be quite different, or they may vanish.", "r²SCAN+U can choose the wrong magnetic order, or give one to a crystal that really has none."], "caution": "The crystal's structure or ground state is in some doubt; see the notes after the results.", "structure": {"cell": {"a": 12.218, "b": 12.43, "c": 13.773}, "sites": [["Rb", "4a", 0, 0, 0.25], ["Np", "8j", 0.1516, 0.3395, 0], ["Cl", "4d", 0.5, 0, 0], ["Cl", "8j", 0.2121, 0.6932, 0], ["Cl", "16k", 0.0447, 0.2412, 0.1275], ["Cl", "16k", 0.2447, 0.0612, 0.3714]], "relaxed_in": "r²SCAN+U (U = 1 eV on Np)", "starting_structure": "a calculated one from the Alexandria database"}, "values": {"filled_shells": {"Rb 4p": {"electrons_per_atom": 6.0, "centre_eV": -9.16, "lower_mark_eV": -9.2, "upper_mark_eV": -9.1}, "Np 6d": {"electrons_per_atom": 2.4, "centre_eV": null, "lower_mark_eV": null, "upper_mark_eV": -1.7}, "Np 5f": {"electrons_per_atom": 3.7, "centre_eV": -1.32, "lower_mark_eV": -2.0, "upper_mark_eV": -0.3}, "Cl 3p": {"electrons_per_atom": 5.2, "centre_eV": -1.54, "lower_mark_eV": -2.8, "upper_mark_eV": -0.5}}, "shares_within_0.3_eV_of_the_valence_band_top_percent": {"Cl 3p": 65, "Np 5f": 34, "the rest": 1}, "shares_within_0.3_eV_of_the_conduction_band_bottom_percent": {"Np 5f": 69, "Cl 3p": 29, "the rest": 2}, "shares_of_the_highest_filled_state_percent": {"Cl 3p": 66, "Np 5f": 33, "the rest": 1}, "shares_of_the_lowest_empty_state_percent": {"Np 5f": 61, "Cl 3p": 35, "the rest": 3}}, "ground_state": {"method": "r²SCAN+U", "program": "dft", "energy_above_hull_meV_per_atom": 64, "magnetic_order": "antiferromagnetic"}, "notes_on_the_results": {"notes": ["Part of Np 6d lies far down, among the s bands, which pull its lower mark down to −14.0 eV, and can pull its centre too, which comes out at −4.64 eV, so neither is given as a value.", "The highest energy at which Rb 4p holds most of the states is −9.13 eV, and the next band begins 5.70 eV above that.", "The remaining notes are on the crystal's structure and ground state.", "The electrons with a U may settle in several states, and this is the lowest that a search found in this cell."]}, "run_times": {"this_property": ["r²SCAN+U single point with density of states (28 atoms, 3×3×3 k-mesh, 7×7×7 k-mesh for the density of states, spin-polarised): 9.1 min on 16 vCPUs (Intel Xeon)."]}}